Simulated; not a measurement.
{"formula": "Sr4Zr3TiO12", "space_group": "P-1", "property": "point defect", "of": {"defect": "Nb on Ti's site"}, "method": {"name": "r²SCAN supercell at one k-point, searched from several starting structures in PBEsol, relaxed in VASP, given its energies by single points in our DFT code, corrected for its size, and set against HSE06's band edges", "program": "VASP 6.6.1 for the supercells' structures, with our DFT code for their energies, our DFT code for the band edges and the permittivity, and pydefect 0.10.1 for the correction", "known_error": "Twenty donors' levels were 0.15 eV from measured ones on average, but the seven deeper than 0.1 eV were 0.4 off and the worst 1.4; formation energies were 0.5 eV off for Schottky and Frenkel pairs, nearly all in halides, and a like calculation of neutral oxygen vacancies was 0.8 eV off. All those tests but the oxygen vacancies' had VASP's energies for the supercells, and not our DFT code's. The cells weren't relaxed again in our DFT code, which would usually change the energies only slightly."}, "notes": ["Only the nearest neighbours are listed, so longer bonds may be left out. In such a compound of Ti, HSE06's gap may be too wide as well as too narrow, and the levels' depths err with it. The edges' error also passes into the formation energies of charged states, and of those with a shallow or localised carrier.", "The remaining notes are on the crystal's structure and ground state.", "In a wide-gap oxide of Ti, V, Nb, Ta, Mo or W, the gap in r²SCAN is typically 0 to 15% below the measured edge of absorption, by our tests."], "caution": "Some of these results are doubtful; see the notes after them.", "structure": {"cell": {"a": 5.736, "b": 5.742, "c": 8.138, "alpha": 89.94, "beta": 89.97, "gamma": 89.94}, "sites": [["Sr", "2i", 0.0022, 0.4805, 0.7416], ["Sr", "2i", 0.4975, 0.9778, 0.7421], ["Zr", "1a", 0, 0, 0], ["Zr", "1b", 0, 0, 0.5], ["Zr", "1e", 0.5, 0.5, 0], ["Ti", "1h", 0.5, 0.5, 0.5], ["O", "2i", 0.0636, 0.9849, 0.2511], ["O", "2i", 0.2023, 0.7017, 0.9663], ["O", "2i", 0.2417, 0.7264, 0.5309], ["O", "2i", 0.2735, 0.241, 0.5287], ["O", "2i", 0.2985, 0.2022, 0.9694], ["O", "2i", 0.4424, 0.4916, 0.2592]], "relaxed_in": "r²SCAN", "starting_structure": "a calculated one from the Materials Project"}, "values": {"host_band_gap_eV": 4.24, "stable_charges": [1], "further_charges_may_be_stable": true, "transition_levels": [], "formation_energy_with_fermi_level_at_valence_band_top_eV": {"+1": -3.87}, "formation_energy_with_fermi_level_in_mid_gap_eV": -1.75, "growth_for_these_energies": {"favours_the_defect": "most", "chemical_potentials_from_elements_at_0_K_eV": {"Nb": 0.0, "Ti": -1.51}, "in_equilibrium_with": ["the phases into which the crystal would decompose, in its place", "solid SrTiO₃ from the Materials Project", "solid Sr₃Ti₂NbO₉ from Alexandria"]}}, "ground_state": {"method": "r²SCAN", "program": "our DFT code", "energy_above_hull_meV_per_atom": 14, "magnetic_order": "none"}, "notes_on_the_results": {"notes": ["Charges from +1 to −1 were calculated, in a supercell of 80 atoms whose images lie 11.5 Å apart. There, at one mean-value k-point, away from Γ, VASP relaxed ten defect structures with PBEsol, and then, with r²SCAN, the best at each charge that the defect held. A relaxation stops, often at its first step in the second functional, once it is predicted to gain under 4 meV more in the first or 8 meV in the second, and that gain is counted. One that runs out of steps may have up to 50 meV left. The size correction (after Kumagai and Oba) uses a static permittivity of 65 to over 200 by axis.", "Aligned by the mean electrostatic potential, HSE06's valence-band top lies 0.73 eV below r²SCAN's, and its conduction-band bottom 0.40 eV above r²SCAN's, whose gap is 3.11 eV with the supercell's settings. Unless it is said below, a deep level stays put while those edges move, so its depth changes by that edge's shift.", "The formation energies and levels are from single points in our DFT code with r²SCAN, at the same k-point, on the structures that VASP relaxed: the perfect cell's and the defect's at charges of +1 and −1, and also as the trapped electron distorts it. The elements' energies are our DFT code's too, as the chemical potentials are. The structures, the spins, the orbitals that decide which states count and the relaxation that follows a capture are VASP's. So are r²SCAN's own gap and band edges above, and the energy by which the perfect crystal traps a carrier, which therefore compares only roughly with the energies here.", "It isn't known whether the defect can turn negative.", "At a charge of +1, it has 6 O at 2.01 Å, where Ti had 6 O at 1.99 Å. At a charge of 0 the defect has the localised electron. 67% of its orbital is on one Nb. The Nb's 6 bonds to O, of 2.01 Å, lengthen by between 0.01 and 0.06 Å.", "These energies put the crystal 14 meV per atom above its competing phases of other formulas, which is within the functional's error, so it is taken as level with them, which narrows the chemical potentials' range or fixes them.", "The following capture's numbers are only for information, and aren't settled, since the energy of one of its two charges isn't. At a charge of 0 the defect can capture a hole from the valence-band top, which frees 4.01 eV. The atoms then move, by 1.2 amu^½ Å in mass-weighted distance, and give 0.74 eV to phonons, so the emission peaks at 3.27 eV. Of that relaxation, 0.38 eV is the correction for the cell's size, mostly for the ions' polarisation beyond it. The motion and its forces are only those within the cell. By the forces that set off that motion, the phonons' mean energy is 87 meV, and so the Huang–Rhys factor is 8.5. That makes the band 0.60 eV wide at half its height in the cold, and 0.62 eV at 300 K. The two states' parabolas cross 3.6 eV up, which is the classical barrier to capture without light. Any error in HSE06's gap passes into these energies.", "Where Nb has a partly filled d or f shell, its levels are less sure, since r²SCAN misplaces such a shell. At a charge of −1 the extra electrons spread widely from each of the search's usual starting structures that settled in PBEsol, whose conduction band lies too low. So three distorted starting structures were relaxed again at a k-point where that band lies 0.17 eV higher. None gave a settled structure with those electrons localised in the gap. A DX centre isn't ruled out.", "An electron traps itself beside it by 0.35 eV, and in the perfect crystal by 0.28 eV, both by VASP, so the defect hardly binds it, and the energy and levels at a charge of 0 aren't counted.", "These numbers aren't settled, and are only for information. With the Fermi level at the valence-band top, the formation energy came out at 0.14 eV at a charge of 0. A localised carrier's energy is from an orbital of the distorted cell without it, and moves with its band edge from r²SCAN to HSE06. Counted from the valence-band top, the runs put the level (+1/0) at 4.01 eV.", "O₂ is taken as no richer than at 1000 K and 1 bar, and all else is at 0 K. With the Fermi level less than 3.87 eV above the valence-band top its energy is below zero, so it would form until it had pushed the Fermi level back."]}, "run_times": {"this_property": ["Our DFT code, r²SCAN single point, 5 runs: from 20 s (80 atoms, 1 k-point) to 27 s (80 atoms, 1 k-point, charged cell) on 4 vCPUs (Intel Xeon), summing to 2.0 min.", "Our DFT code, HSE06 single point (20 atoms, 24 k-points): 62 s on 16 vCPUs (AMD EPYC).", "Our DFT code, r²SCAN single point with band energies, 2 runs (20 atoms, 64 k-points): 20 s (bands at 14 k-points) and 23 s (bands at 4 k-points) on 4 vCPUs (Intel Xeon).", "Our DFT code, r²SCAN DFPT Γ-point phonons, permittivity and Born charges with their ground state (20 atoms, 36 k-points, further k-points of its own for the field's response): 3.0 min on 4 vCPUs (Intel Xeon 6975P-C).", "Our DFT code, r²SCAN DFPT Γ-point phonons with their ground state (20 atoms, 150 k-points): 2.1 min on 16 vCPUs (AMD EPYC).", "pydefect, finite-size charge corrections, 17 runs: 2 to 3 s each on 4 vCPUs (AMD EPYC), summing to 41 s.", "Its runs, timed or not, include those on the perfect crystal, and any on an element, but not those behind its hull of competing phases."]}}